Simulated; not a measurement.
{"formula": "AgMgVO4", "space_group": "Pnma", "property": "point defect", "of": {"defect": "Li on Mg's site"}, "method": {"name": "HSE06 supercell at one k-point, with the atoms held where r²SCAN left them after a search in PBEsol, and corrected for its size", "program": "VASP 6.6.1, with our DFT code for the band gap and the permittivities, and pydefect 0.10.1 for the correction", "known_error": "Only two deep acceptors' levels were checked, which were 0.06 and 0.13 eV deeper than measured; it binds localised holes less deeply than our study in r²SCAN, by up to 2 eV in the widest gaps."}, "notes": ["Charges from +1 to −1 were calculated, in a supercell of 112 atoms whose images lie 11.6 Å apart. There, at one mean-value k-point, away from Γ, VASP relaxed ten defect structures with PBEsol, and then, with r²SCAN, the best at each charge that the defect held. A relaxation stops, often at its first step in the second functional, once it is predicted to gain under 4 meV more in the first or 8 meV in the second, and that gain is counted. One that runs out of steps may have up to 50 meV left. The size correction (after Kumagai and Oba) uses a static permittivity of 13 to 30 by axis.", "Only the nearest neighbours are listed, so longer bonds may be left out.", "In such a compound of V, HSE06's gap may be too wide as well as too narrow, and the levels' depths err with it.", "The remaining notes are on the crystal's structure and ground state.", "r²SCAN puts Cu's and Ag's filled d levels too high, so such a compound's gap is typically 0.8 to 1.5 eV too narrow, and can close."], "caution": "Some of these results are doubtful; see the notes after them.", "structure": {"cell": {"a": 9.408, "b": 6.705, "c": 5.315}, "sites": [["Ag", "4c", 0.1507, 0.25, 0.4973], ["Mg", "4a", 0, 0, 0], ["V", "4c", 0.3218, 0.25, 0.023], ["O", "4c", 0.1348, 0.25, 0.0584], ["O", "4c", 0.3841, 0.25, 0.7141], ["O", "8d", 0.1144, 0.5516, 0.6833]], "relaxed_in": "r²SCAN", "starting_structure": "a calculated one from the Materials Project"}, "values": {"host_band_gap_eV": 3.82, "stable_charges": [0, -1], "further_charges_may_be_stable": true, "transition_levels": [{"charges": "0/-1", "above_valence_band_eV": null, "below_conduction_band_eV": null}]}, "ground_state": {"method": "r²SCAN", "program": "our DFT code", "energy_above_hull_meV_per_atom": 11, "magnetic_order": "none"}, "notes_on_the_results": {"notes": ["VASP then ran HSE06 on two of the defect's structures and on the perfect cell, with the atoms held. Those are the states that were stable in r²SCAN or might become so, and the hybrid hasn't tested any other charge. The valence-band top is the perfect cell's highest level, moved by r²SCAN's step from its k-point to the true top, and the gap of 3.8 eV is HSE06's by our DFT code.", "As the Fermi level rises through the gap, the defect's charge goes from 0 to −1. (0/−1) isn't settled: at a charge of 0, the study in r²SCAN, with self-interaction taken out, traps its hole, and the hybrid binds it less than that study does, and by under 0.6 eV if at all, on a structure from that study. It isn't known whether the defect can turn positive.", "Counting from the valence-band top, the study from r²SCAN's energies, in the same gap, has (0/−1) at 0.76 eV. That study's energy at a charge of 0 isn't plain r²SCAN's, whose self-interaction tends to spread a carrier. The trapped hole's energy is taken from its orbital, as calculated in the same structure without that carrier.", "At a charge of −1, it has 4 O at 2.03 to 2.22 Å, where Mg had 6 O at 2.03 to 2.30 Å (of which 2 O are now 2.51 Å away).", "With self-interaction taken out, the study in r²SCAN traps a hole 0.76 eV from the valence-band top, at a charge of 0. Methods can differ by half an eV or more on such a carrier, even on one structure.", "These further numbers aren't settled. A state at a charge of 0 isn't counted, since a carrier is bound less than in r²SCAN with its self-interaction taken out. If it is counted, then by HSE06's own states, at 0 and −1, (0/−1) lies 0.44 eV above the valence-band top.", "No starting structure put a second hole into the first one's distortion, so a state with two may lie lower than any here, which would deepen its level or add one."]}, "run_times": {"this_property": ["Our DFT code, r²SCAN single point (28 atoms, 36 k-points): 16 s on 4 vCPUs (AMD EPYC).", "Our DFT code, HSE06 single point with band energies (28 atoms, 32 k-points, bands at 3 k-points): 2.3 min on 16 vCPUs (AMD EPYC).", "Our DFT code, r²SCAN single point with band energies (28 atoms, 64 k-points, bands at 4 k-points): 22 s on 4 vCPUs (AMD EPYC).", "Our DFT code, r²SCAN DFPT Γ-point phonons, permittivity and Born charges with their ground state (28 atoms, 48 k-points, further k-points of its own for the field's response): 2.2 min on 16 vCPUs (AMD EPYC).", "pydefect, finite-size charge corrections, 18 runs: 2 to 7 s each on 4 vCPUs (AMD EPYC), summing to 64 s.", "Its runs, timed or not, include those on the perfect crystal, and the semilocal search for the defect's structures."]}}